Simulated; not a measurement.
{"formula": "RbLuP2S6", "space_group": "P-1", "property": "refractive index and optical absorption", "method": {"name": "r²SCAN by independent particles, moved to HSE06's gap, without excitons, local fields, phonons or spin–orbit coupling", "program": "dft", "known_error": "In our tests on 54 crystals with direct gaps over 1.2 eV, it missed the refractive index measured below the gap by 3% on average, while Abbe numbers were about a quarter too high, and absorption near the edge was often only half the measured."}, "notes": ["Local fields, which are strong in a molecule or a molecular ion, would lower the index most along its bonds, and can halve the birefringence.", "The onsets share the error of HSE06's gap. In our tests on 150 semiconductors to which it gave 1 to 4 eV, HSE06 missed the measured gap by 0.3 eV on average, and was up to about 1 eV too narrow in ionic ones.", "Coordinates of k are in the reciprocal axes of the conventional cell.", "The remaining notes are on the crystal's structure and ground state.", "The gap in r²SCAN is typically 20 to 30% too narrow, by our tests."], "values": {"refractive_index_at_long_wavelengths": 2.22, "electronic_permittivity": 4.95, "refractive_index_at_589_nm": 2.32, "refractive_index_at_589_nm_by_polarisation": {"at 50° from a": 2.21, "at 43° from a": 2.29, "at 40° from c": 2.45}, "birefringence_at_long_wavelengths": 0.216, "birefringence_at_589_nm": 0.244, "abbe_number": 18, "onset_of_direct_absorption_at_1_per_μm_eV": 3.75, "onset_above_band_gap_eV": 0.11, "onset_of_direct_absorption_at_10_per_μm_eV": 4.2, "direct_absorption_at_589_nm_per_μm": 0, "efficiency_of_an_ideal_solar_cell_0.5_μm_thick_by_direct_absorption_percent": 0.4}, "structure": {"cell": {"a": 7.093, "b": 7.267, "c": 9.647, "alpha": 94.51, "beta": 94.11, "gamma": 89.56}, "sites": [["Rb", "2i", 0.0038, 0.0854, 0.2482], ["Lu", "2i", 0.4489, 0.6125, 0.2746], ["P", "2i", 0.1586, 0.5152, 0.9847], ["P", "2i", 0.4511, 0.8888, 0.562], ["S", "2i", 0.1803, 0.4722, 0.7755], ["S", "2i", 0.2115, 0.7839, 0.4579], ["S", "2i", 0.2365, 0.769, 0.0678], ["S", "2i", 0.3074, 0.3313, 0.0955], ["S", "2i", 0.3501, 0.3156, 0.4589], ["S", "2i", 0.4378, 0.0153, 0.753]], "relaxed_in": "r²SCAN", "starting_structure": "a guess, made by putting other elements into another crystal's structure, and relaxing or resizing it with learned potentials"}, "ground_state": {"method": "r²SCAN", "program": "dft", "energy_above_hull_meV_per_atom": 0, "magnetic_order": "none"}, "notes_on_the_results": {"notes": ["Every transition is moved up by 0.66 eV, which makes the least direct gap 3.72 eV, as in HSE06. The band gap in HSE06 is 3.64 eV, and without phonons nothing is absorbed between the two.", "The transition across r²SCAN's least direct gap, at a point near k = (0.11, 0.43, −0.42), is weak: its Kane energy 2|p|²/m is 0.22 eV, as a mean over polarisations. The first transition at that point whose mean Kane energy is 1 eV or more lies 1.18 eV higher.", "Some polarisation reaches 1 per μm at 3.72 eV, and at 3.97 eV all of them do, a spread of 0.25 eV. The first polarisation lies at 38° from a and the last at 39° from b, 69° apart.", "Up to 11 eV, the mean ε₂, smoothed by 0.1 eV, has peaks of 6.6 at 5.8 eV and 6.3 at 8.8 eV."]}, "run_times": {"this_property": ["HSE06 single point with band energies (20 atoms, 24 k-points, bands at 8 k-points): 33 s on 32 vCPUs (Intel Xeon).", "r²SCAN single point with independent-particle optics (20 atoms, 36 k-points, 18-point k-mesh for the optics, 181 bands, k·p interpolation between the k-points): 49 s on 16 vCPUs (Intel Xeon).", "r²SCAN single point with independent-particle optics (20 atoms, 36 k-points, 1 k-point for the optics, 50 empty bands): 29 s on 16 vCPUs (AMD EPYC).", "Together these used 38 vCPU-minutes."]}}